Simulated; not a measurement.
{"formula": "Ra2CaUO6", "space_group": "C2/m", "property": "relaxed structure and formation energy", "method": {"name": "r²SCAN", "program": "dft", "known_error": "On compounds of Pa to Cm in our tests, with or without rVV10, it missed over 50 measured formation enthalpies by 0.07 to 0.08 eV per atom and 147 volumes by 2.2% on average."}, "notes": ["DFT took every step of the relaxation. No distortion of lower symmetry was looked for, except any that an order of spins or orbitals brings, so the crystal may be unstable against one.", "The values with spin–orbit coupling rest on a further run, with no atom moved. All the others leave it out. With Pa to Cm we haven't tested the coupling's effect on the formation energy against measurement, and it can differ much between functionals and between programs.", "The hull is built from a list of measured and predicted phases of these elements, in the same method. Most of those were relaxed by a learned potential and then loosely by DFT, which in a few left the potential's cell as it was.", "In our tests the cohesive energies of Th to Cm missed by up to 1 eV per atom.", "A label such as O1 counts that element's sites, in the structure's order.", "The formation energy is relative to bcc Ra, fcc Ca, α-U and O₂ molecules.", "Nearly all the compounds of Ra from which the hull is built are copies of like elements' compounds, so a missing competing phase is likelier than usual.", "Radium and uranium have no stable isotopes, so this crystal is radioactive.", "Where empty 5f levels set the gap, that in r²SCAN can be far narrower than a hybrid functional's, and we haven't tested it against measurement.", "With spin–orbit coupling a gap in r²SCAN is usually too narrow, so it needn't be nearer the real one than the gap without."], "values": {"formation_energy_eV_per_atom": -3.337, "energy_above_hull_meV_per_atom": 0, "cohesive_energy_eV_per_atom": 6.09, "band_gap_eV": 2.44, "gap_is_direct": false, "least_direct_gap_eV": 2.47, "density_g_per_cm3": 8.09, "volume_Å3_per_atom": 16.95, "magnetic_order": "none", "formation_energy_with_spin_orbit_eV_per_atom": -3.363, "band_gap_with_spin_orbit_eV": 2.13, "least_direct_gap_with_spin_orbit_eV": 2.14, "dimensions_of_bonding": 3, "is_polar": false, "nearest_neighbours_Å": {"U–O": 2.09, "Ca–O": 2.33, "Ra–O": 2.85}, "neighbours": {"Ra": "12 O at 2.85 to 3.40 Å [RaO₁₂ cuboctahedron]", "Ca": "6 O at 2.33 Å [CaO₆ octahedron]", "U": "6 O at 2.09 Å [UO₆ octahedron]", "O1": "1 U at 2.09 Å, 1 Ca at 2.33 Å and 4 Ra (1 at 2.85, 2 at 3.12 and 1 at 3.40 Å)", "O2": "1 U at 2.09 Å, 1 Ca at 2.33 Å and 4 Ra at 2.95 to 3.27 Å"}, "shortest_distances_of_other_pairs_Å": {"Ra–Ca": 3.8, "Ra–U": 3.8}, "lowest_mixture_of_other_formulas": [{"formula": "Ra2UO5", "space_group": "C2/c", "share_of_atoms": 0.8, "formation_energy_eV_per_atom": -3.276, "structure_is_by_analogy": true}, {"formula": "CaO", "space_group": "Fm-3m", "share_of_atoms": 0.2, "formation_energy_eV_per_atom": -3.219, "structure_is_from": "the Materials Project"}], "energy_above_that_mixture_meV_per_atom": -72}, "structure": {"cell": {"a": 10.752, "b": 6.199, "c": 6.241, "beta": 125.43}, "sites": [["Ra", "4i", 0.25, 0, 0.7482], ["Ca", "2a", 0, 0, 0], ["U", "2d", 0, 0.5, 0.5], ["O", "4i", 0.2641, 0, 0.218], ["O", "8j", 0.0242, 0.2631, 0.2886]], "relaxed_in": "r²SCAN", "before_relaxation": {"source": "a guess, made by putting other elements into another crystal's structure, with its cell estimated from like compounds, by learned potentials and a fit to DFT's volumes", "space_group": "P2_1/c", "cell": {"a": 6.259, "b": 6.238, "c": 10.782, "beta": 125.3}, "sites": [["Ra", "4e", 0.2554, 0.0187, 0.75], ["Ca", "2a", 0, 0, 0], ["U", "2d", 0.5, 0, 0.5], ["O", "4e", 0.1921, 0.0129, 0.2652], ["O", "4e", 0.2822, 0.7149, 0.038], ["O", "4e", 0.3282, 0.2419, 0.0412]]}}, "notes_on_the_results": {"notes": ["The crystal's relaxation began in space group P2_1/c with 20 atoms in the primitive cell, and ended within 0.03 Å of the higher symmetry of space group C2/m.", "Through its 12 O, Ra shares faces with 6 Ra, 4 Ca and 4 U, and corners with 12 Ra. Through its 6 O, Ca shares faces with 8 Ra, and corners with 6 U. Through its 6 O, U shares faces with 8 Ra, and corners with 6 Ca.", "No other structure of this formula was found to lie lower.", "No moments survive from a start with parallel spins.", "The band gap is indirect, from a point near k = (1, 0.2, 0) to Γ. The least direct gap lies at a point near k = (1, 0.2, 0). Here k is in the reciprocal axes of the conventional cell."]}, "run_times": {"relaxation_and_ground_state": ["r²SCAN single point, 4 runs: from 12 s (10 atoms, 48 k-points) to 88 s (20 atoms, 36 k-points, spin-polarised) on 4 vCPUs (Intel Xeon), summing to 2.5 min.", "r²SCAN single point (20 atoms, 120 k-points): 17 s on 16 vCPUs (Intel Xeon).", "r²SCAN relaxation, 2 runs (20 atoms, 36 k-points): 34 s (6 steps) and 65 s (9 steps) on 16 vCPUs (Intel Xeon).", "r²SCAN relaxation (10 atoms, 60 k-points, 2 steps): 27 s on 4 vCPUs (Intel Xeon).", "r²SCAN single point with band energies, 3 runs (10 atoms, 60 k-points): from 11 s (bands at 15 k-points) to 37 s (bands at 117 k-points) on 4 vCPUs (Intel Xeon), summing to 70 s.", "r²SCAN+SOC single point with band energies, 2 runs (10 atoms, 48 k-points): 32 s (bands at 12 k-points) and 86 s (with a search for the band edges over many further k-points) on 16 vCPUs.", "Together these used 79 vCPU-minutes."]}}